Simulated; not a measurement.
{"material": "amorphous Sn₇₁Ge₁₅Ga₁₄ oxide", "family": "amorphous oxide semiconductors", "design": {"base": "Sn", "second": "Ge", "second_percent": 15, "third": "Ga", "third_percent": 14, "fourth": null, "fourth_percent": 0}, "nominal_atomic_percent": {"Ga": 4.78, "Ge": 5.12, "O": 65.87, "Sn": 24.23}, "method": "One cell of this glass, which learned potentials quenched from the melt and DFT then relaxed. One cell's values scatter about the glass's. Springs kept the hot anions from pairing. So fast a quench leaves more disorder than a real glass has, and the composition may really crystallise or unmix. VASP then calculated the cells in r²SCAN+rVV10 at one k-point, without spin. A learned potential proposes how the ions follow a strain or a field, and directions in which it slides are pinned. That can leave one cell's modulus a fifth too high. The moduli are Voigt's averages, an upper bound. Neighbours are counted within 1.32 times the cation's usual distance to its three nearest anions, and their means are over the cations. The mean bond length averages each kind of bond's median. The formation energy is from the elements' crystals and molecules, with no correction. The electrons' responses are plain r²SCAN's. The spectrum is of independent electrons on a finer mesh, with the empty bands raised by HSE06's shift. Tauc's line is fitted where α is 30,000 to 200,000 per cm, and no gap is given where it ends well below the cells' lowest transitions. The index is at 633 nm, from ε∞ in a finite field, with that spectrum's dispersion.", "check_against_measurements": {"summary": "Against measurements on dense films and bulk glasses of oxides and oxynitrides, this method's mean error, and its root-mean-square error in a change, were: density 1% low and 5% (45 cases); Young's modulus 18% low and 21% (29 cases); index 1% high and 3% (34 cases); dielectric constant κ 3% low and 37% (76 cases); Tauc gap 13% low and 23% (31 cases, and 1 with no value). Over amorphous materials of all sorts, they were 1% high and 2% for 50 bond lengths, and 1% high and 13% for 53 coordination numbers. No formation energy or thermal conductivity was compared.", "properties": {"density": {"bar": "met", "least_change_taken_as_resolved": "12%"}, "Young's modulus": {"bar": "missed, with an error in a change of 21% (23% among films), against a bar of 11% and 64% for predicting no change", "least_change_taken_as_resolved": "26%"}, "refractive index": {"bar": "missed, with an error in a change of 4.1% among films, against a bar of 3.5% and 19% for predicting no change", "least_change_taken_as_resolved": "7%"}, "dielectric constant κ": {"bar": "missed, with an error in a change of 37% (45% among films), against a bar of 15% and 90% for predicting no change", "least_change_taken_as_resolved": "57%"}, "mean bond length": {"bar": "missed, with an error in a change of 2.7% among films, against a bar of 2% and 22% for predicting no change", "least_change_taken_as_resolved": "4%"}, "mean coordination number": {"bar": "missed, with an error in a change of 13% (15% among films), against a bar of 10% and 69% for predicting no change", "least_change_taken_as_resolved": "17%"}}}, "atoms_in_the_cell": {"Ga": 6, "Ge": 5, "O": 67, "Sn": 24}, "density_g_per_cm3": 6.156, "youngs_modulus_gpa": 126.252, "mean_coordination": 5.629, "mean_bond_length_angstrom": 2.025, "formation_energy_ev_per_atom": -1.751, "bulk_modulus_gpa": 106.27, "shear_modulus_gpa": 48.484, "failures": [], "structure_from_the_learned_potential": {"cubic_cell_side_angstrom": 10.853, "positions_angstrom": {"Ga": [[0.545, 2.032, 9.883], [10.705, 6.638, 2.317], [4.302, 6.291, 10.507], [4.182, 10.556, 6.233], [2.152, 8.849, 9.763], [7.494, 7.827, 10.724]], "Ge": [[6.633, 4.289, 9.278], [7.165, 2.52, 2.449], [3.125, 5.606, 7.566], [8.735, 5.522, 7.779], [1.419, 1.334, 5.139]], "O": [[1.737, 1.987, 0.697], [7.865, 3.942, 1.588], [5.628, 4.856, 10.599], [4.29, 4.325, 7.73], [3.576, 1.144, 5.136], [2.084, 2.595, 6.336], [2.186, 10.475, 10.775], [9.787, 2.142, 0.191], [0.876, 4.577, 4.941], [10.219, 6.261, 8.625], [6.073, 2.65, 9.138], [0.963, 10.584, 4.415], [1.877, 1.844, 3.404], [10.465, 2.424, 8.219], [4.393, 0.978, 7.708], [8.225, 0.877, 6.681], [8.201, 2.693, 3.917], [3.947, 7.034, 3.948], [8.519, 10.834, 3.726], [6.339, 9.904, 8.204], [10.745, 3.727, 2.187], [8.582, 6.821, 6.499], [10.583, 10.806, 1.792], [3.483, 9.679, 8.703], [5.009, 9.171, 2.863], [8.432, 4.44, 9.59], [8.104, 7.543, 8.911], [0.991, 8.598, 8.072], [0.474, 3.943, 10.354], [3.032, 4.134, 2.669], [6.466, 9.315, 0.5], [9.577, 5.611, 3.568], [2.559, 5.321, 0.153], [6.11, 2.083, 6.245], [3.896, 0.917, 2.013], [8.262, 0.728, 9.239], [10.746, 0.131, 9.627], [5.661, 3.561, 2.505], [3.141, 6.67, 8.952], [1.541, 4.856, 8.044], [7.782, 6.466, 0.986], [7.633, 8.701, 5.047], [3.541, 8.204, 0.142], [0.763, 7.805, 10.39], [6.974, 5.144, 7.775], [5.758, 7.343, 9.767], [1.959, 9.264, 2.45], [5.011, 0.291, 10.483], [3.078, 9.212, 5.836], [0.802, 0.284, 6.78], [2.719, 6.321, 6.074], [10.569, 8.393, 5.033], [10.451, 5.903, 0.67], [6.792, 6.553, 3.698], [7.372, 1.085, 1.292], [9.492, 4.413, 6.575], [9.551, 8.044, 2.742], [4.068, 3.855, 4.878], [10.629, 2.211, 5.276], [9.041, 9.088, 10.735], [6.01, 1.284, 3.376], [5.79, 10.232, 5.433], [4.657, 6.431, 1.523], [9.275, 9.423, 7.532], [5.64, 7.668, 6.528], [1.659, 6.505, 2.758], [2.204, 2.207, 9.0]], "Sn": [[2.66, 5.419, 4.294], [9.473, 4.125, 0.442], [5.657, 10.753, 1.678], [9.16, 0.257, 0.187], [4.162, 2.722, 6.561], [7.23, 0.808, 4.963], [7.389, 8.426, 7.155], [10.031, 3.71, 4.067], [9.859, 0.535, 7.821], [5.147, 9.195, 9.746], [3.992, 2.424, 3.396], [1.017, 5.854, 9.804], [1.156, 9.214, 6.168], [3.366, 7.906, 2.207], [1.822, 0.304, 1.839], [8.684, 7.122, 4.48], [0.451, 3.64, 6.855], [3.312, 0.771, 9.539], [5.6, 8.124, 4.594], [6.665, 1.106, 8.08], [1.696, 3.876, 1.263], [6.358, 5.478, 1.906], [10.044, 8.328, 9.079], [10.171, 9.811, 3.519]]}}, "structure_relaxed_by_dft": {"cubic_cell_side_angstrom": 10.825, "positions_angstrom": {"Ga": [[0.553, 2.032, 9.865], [10.661, 6.623, 2.305], [4.285, 6.268, 10.477], [4.164, 10.526, 6.244], [2.143, 8.839, 9.724], [7.476, 7.791, 10.702]], "Ge": [[6.588, 4.285, 9.231], [7.144, 2.501, 2.445], [3.123, 5.632, 7.537], [8.708, 5.496, 7.752], [1.442, 1.323, 5.135]], "O": [[1.736, 1.995, 0.7], [7.842, 3.925, 1.595], [5.597, 4.834, 10.573], [4.3, 4.356, 7.713], [3.55, 1.131, 5.121], [2.097, 2.594, 6.338], [2.186, 10.463, 10.749], [9.755, 2.142, 0.198], [0.885, 4.555, 4.922], [10.206, 6.241, 8.58], [6.045, 2.636, 9.105], [0.965, 10.547, 4.393], [1.869, 1.85, 3.394], [10.449, 2.418, 8.194], [4.39, 0.994, 7.697], [8.22, 0.873, 6.66], [8.172, 2.675, 3.925], [3.94, 7.004, 3.944], [8.495, 10.798, 3.702], [6.326, 9.874, 8.191], [10.7, 3.725, 2.191], [8.558, 6.798, 6.473], [10.554, 10.783, 1.777], [3.478, 9.675, 8.663], [4.991, 9.143, 2.86], [8.398, 4.429, 9.543], [8.089, 7.499, 8.888], [0.998, 8.566, 8.045], [0.465, 3.944, 10.323], [3.03, 4.126, 2.66], [6.446, 9.274, 0.516], [9.553, 5.596, 3.574], [2.556, 5.316, 0.155], [6.105, 2.091, 6.226], [3.884, 0.912, 2.001], [8.245, 0.727, 9.214], [10.732, 0.125, 9.597], [5.637, 3.544, 2.51], [3.122, 6.69, 8.931], [1.557, 4.85, 8.028], [7.763, 6.421, 0.989], [7.603, 8.689, 5.038], [3.543, 8.206, 0.141], [0.761, 7.787, 10.372], [6.94, 5.122, 7.72], [5.744, 7.312, 9.722], [1.94, 9.23, 2.439], [5.012, 0.297, 10.462], [3.092, 9.16, 5.802], [0.841, 0.262, 6.762], [2.656, 6.344, 6.054], [10.539, 8.351, 5.008], [10.408, 5.9, 0.652], [6.767, 6.529, 3.702], [7.345, 1.076, 1.279], [9.468, 4.386, 6.538], [9.5, 8.03, 2.718], [4.063, 3.857, 4.873], [10.612, 2.186, 5.269], [9.016, 9.064, 10.702], [5.985, 1.267, 3.373], [5.774, 10.21, 5.433], [4.648, 6.42, 1.521], [9.259, 9.394, 7.512], [5.615, 7.626, 6.531], [1.648, 6.483, 2.748], [2.219, 2.229, 8.98]], "Sn": [[2.654, 5.405, 4.284], [9.431, 4.126, 0.432], [5.639, 10.719, 1.682], [9.131, 0.258, 0.183], [4.167, 2.737, 6.559], [7.219, 0.81, 4.95], [7.368, 8.395, 7.144], [10.0, 3.694, 4.078], [9.855, 0.531, 7.787], [5.129, 9.167, 9.726], [3.977, 2.415, 3.391], [1.02, 5.845, 9.771], [1.168, 9.155, 6.135], [3.351, 7.88, 2.203], [1.816, 0.308, 1.843], [8.653, 7.11, 4.469], [0.465, 3.64, 6.841], [3.318, 0.79, 9.526], [5.565, 8.109, 4.604], [6.656, 1.097, 8.055], [1.674, 3.882, 1.272], [6.336, 5.457, 1.926], [10.022, 8.3, 9.057], [10.148, 9.78, 3.494]]}}, "run_times": ["melt and quench on the learned potential PET-MAD-S 1.6, 6 runs (97 to 102 atoms): 2,132 to 3,638 s each on 16 vCPUs (AMD EPYC, Intel Xeon).", "r²SCAN+rVV10 relaxation in VASP, 6 runs (97 to 102 atoms): 561 to 1,247 s each on 16 vCPUs (AMD EPYC, Intel Xeon).", "r²SCAN response to a field in VASP, 4 runs (97 to 102 atoms): 1,369 to 2,596 s each on 16 vCPUs (AMD EPYC, Intel Xeon).", "r²SCAN+rVV10 force constants in VASP, 4 runs (97 to 102 atoms): 1,165 to 1,671 s each on 16 vCPUs (AMD EPYC, Intel Xeon).", "r²SCAN+rVV10 elastic constants in VASP, 5 runs (97 to 102 atoms): 1,718 to 2,974 s each on 16 vCPUs (AMD EPYC, Intel Xeon).", "HSE06 levels in VASP, 4 runs (97 to 102 atoms): 279 to 447 s each on 16 vCPUs (AMD EPYC, Intel Xeon).", "r²SCAN optical spectrum in VASP, 4 runs (97 to 102 atoms): 974 to 2,231 s each on 16 vCPUs (AMD EPYC).", "r²SCAN+rVV10 elastic constants in VASP, with no result: 2,857 s on 16 vCPUs (Intel Xeon)."]}